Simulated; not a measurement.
{"formula": "ZnSnAs2", "space_group": "I-42d", "property": "sound speeds, the Debye temperature, and rough estimates of the thermal conductivity", "method": {"name": "Christoffel's equation for sound, starting from the crystal as relaxed in vdW-DF-cx", "program": "VASP 6.6.1", "run_in": "vdW-DF-cx", "by_quantity": ["Debye temperature, longitudinal speed of sound, transverse speed of sound: vdW-DF-cx, from the elastic constants"], "in_general": "The elastic constants, from strained cells in the ground state's own method, give the speeds and the Debye temperature. Cahill's model gives the conductivity of a glass, and Slack's formula a rough one for the crystal, with no scattering calculated and the anharmonicity guessed from Poisson's ratio. In our test on 51 measured crystals, with r²SCAN's elastic constants, Slack's was typically off by a factor of 2.6, either way. The ground state's own program gives the stresses. Our own scripts fit the elastic constants to them, and apply the published formulas."}, "structure": {"cell": {"a": 5.853, "c": 11.766}, "sites": [["Zn", "4a", 0, 0, 0], ["Sn", "4b", 0, 0, 0.5], ["As", "8d", 0.2245, 0.25, 0.125]], "relaxed_in": "vdW-DF-cx", "starting_structure": "a measured one from the Crystallography Open Database"}, "values": {"longitudinal_sound_speed_of_a_polycrystal_in_km/s": 4.29, "shear_sound_speed_of_a_polycrystal_in_km/s": 2.39, "Debye_mean_of_the_sound_speeds_in_km/s": 2.63, "highest_sound_speed_in_any_direction_in_km/s": 4.57, "lowest_sound_speed_in_any_direction_in_km/s": 1.9, "acoustic_impedance_of_a_polycrystal_in_MRayl": 23.6, "Debye_temperature_from_the_elastic_constants_in_K": 268, "least_lattice_thermal_conductivity_at_300_K_by_Cahill's_model_in_W/(m_K)": 0.56, "lattice_thermal_conductivity_at_300_K_by_Slack's_formula_in_W/(m_K)": null}, "notes_on_the_results": {"notes": ["Sound, from the elastic constants by VASP's vdW-DF-cx: in a polycrystal 4.29 km/s lengthwise and 2.39 in shear, from a bulk modulus of 59.4 GPa, a shear modulus of 31.4 GPa and a density of 5.50 g/cm³. Its acoustic impedance is 23.6 MRayl.", "The three waves' speeds in km/s are 3.95, 2.76 and 2.75 along a; 4.02, 2.75 and 2.75 along c. Over all directions they range from 1.90 to 4.57.", "Debye temperature: 268 K, from a mean speed of 2.63 km/s, which is over the single crystal's directions and weights the slowest waves most.", "Cahill's model gives 0.56 W/(m K) at 300 K for the conductivity that its lattice would have as a glass, which is roughly the least that it could have.", "In vdW-DF-cx it is a metal, whose electrons carry and scatter heat, so Slack's estimate is left out."]}, "run_times": {"this_calculation": ["The learned potential PET-OMat, finite-difference Hessian to precondition DFT's relaxation, 4 runs (8 atoms): 12 s each on 4 vCPUs (AMD EPYC), summing to 48 s.", "VASP, vdW-DF-cx relaxation in a fixed cell for the elastic constants, 4 runs (8 atoms, 12×12×12 k-mesh, 3 steps): 21 to 52 min each on 16 vCPUs, summing to 2.4 h.", "Together these used 38 vCPU-hours."]}}